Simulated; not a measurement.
{"material": "amorphous SiO₂/largely crystalline HfO₂ with an oxide layer of 75% Eu and 25% Ga", "family": "dipole layers between amorphous silica and largely crystalline hafnia", "design": {"dopant": "Ga", "codopant": "Eu", "share": 75}, "added_cations_1e14_per_cm2": {"Eu": 5.44, "Ga": 1.81}, "method": "Learned potentials made this structure. NEP89 quenched the two films, and PET-MAD relaxed them, and then, with every mass set to 25 u, melted the middle of the stack at 5000 K, held it at 3200 K for 4.5 ps, cooled it to 1400 K in 9 ps and then to 100 K, and relaxed it. r²SCAN in VASP at 420 eV (PAW, Γ point, dipole correction) then relaxed it for up to 12 steps, towards 0.12 eV/Å. Atoms tagged 0 stayed where the potentials put them, and those tagged 2 moved as one body. A threshold shift is the vacuum step of a blank, which is the same stack with a layer of HfO₂, less this stack's. The learned potential is poor for open 4f shells, so it melted Y in place of Eu, and only the DFT relaxation tells the two apart. There Eu is trivalent, with its 4f electrons held in the core, so their levels are left out of the gap. Our DFT code has no PAW file of Eu, Gd or Yb with 4f in the core, so VASP calculated these cells. The undoped ones are our DFT code's.", "check_against_measurements": "This method missed its check: for six elements, differences between mean shifts were 0.32 V off, where 0.25 was allowed and predicting no change gives 0.44. That supports a large change's direction, and not its size. The other quantities are unchecked. No measured shift was compared for Eu. No measured shift was compared for Ga.", "limits": "There is no silicon channel, gate metal or fixed charge, and the layer was put at the interface by hand. The potentials have no explicit long-range electrostatics. PET-MAD's energies favour large dipoles more than r²SCAN's do, so it probably exaggerates differences between layers. The slab's free faces can set its gap. The melt's height is fixed by an assumed volume for each oxide, which the added thickness mostly repeats.", "note": "This is one small glass. Its step scatters from glass to glass by 0.6 to 1.2 V, depending on the layer, so only the mean of many is a prediction. A state's shares are of its weight inside VASP's PAW spheres, and another division would give other shares.", "zero_of_the_shifts": "The blank only adds HfO₂ to HfO₂, which should shift nothing, yet its vacuum step lies 0.26 ± 0.05 V from that of the stack with no layer, for an unknown cause. So the zero of these shifts is unsure by about that much, and those from the blank were mostly more negative than the measured ones.", "threshold_shift_of_all_cells_V": {"mean": -0.338, "standard_error": 0.074, "cells": 128, "mean_from_the_stack_with_no_layer": -0.073}, "r2SCAN": {"vacuum_step_hafnia_less_silica_eV": -1.195, "slab_gap_eV": 4.356, "highest_filled_state_shares": {"O": 0.94, "Si": 0.0, "Hf": 0.06, "Eu": 0.0, "Ga": 0.0}, "lowest_empty_state_shares": {"O": 0.2, "Si": 0.01, "Hf": 0.68, "Eu": 0.06, "Ga": 0.05}, "threshold_shift_V": -0.376, "largest_force_left_eV_per_angstrom": 0.149, "dopants": {"Eu": {"effective_coordination_number": 5.34, "oxygen_bond_angstrom": 2.287, "share_of_its_oxygens_on_Si": 0.45, "share_of_its_oxygens_on_Hf": 0.45}, "Ga": {"effective_coordination_number": 3.78, "oxygen_bond_angstrom": 1.84, "share_of_its_oxygens_on_Si": 0.43, "share_of_its_oxygens_on_Hf": 0.43}}, "Si_O_Si_bridges": 43, "oxygens_on_one_Si": 10, "O_O_bonds": 0}, "structure_from_the_learned_potentials": {"cell_angstrom": [10.5, 10.5, 29.0], "elements": "O Si Si O O Si Si O O Si O O O O O O Si Si O O O O O Si O O O O O Si O O Si Si Si O O O O O Si O Si O O Si O Si O O O O O O Si Si Si O Si O Si O O O O O Si Si Si O O O O O O O Hf O O Hf Hf O Hf O Hf O O Hf O O O Hf O O Hf O Hf O O Hf O O O O Hf O O O Hf Hf O O O Hf O Hf O Hf O O O Hf O Hf O Hf O O O Hf O O Hf O O Hf O Hf O O O Hf O O Eu O Eu Eu Eu O O O Eu Ga O O O O O O O Ga O Eu", "tags": "01110110100100100000110011110000010110001101001101000110001101001101100012212112121121211212222111121122221221122221211121122112121112212211212211111111111111111111", "positions_angstrom": [[3.617, 1.126, 7.375], [0.549, 1.042, 11.537], [6.891, 1.656, 11.139], [6.074, 2.703, 10.154], [2.63, 7.328, 5.548], [7.427, 5.73, 12.385], [3.186, 2.261, 11.411], [6.095, 4.151, 5.785], [7.04, 6.862, 13.494], [1.507, 3.139, 6.171], [9.418, 0.23, 6.002], [1.908, 8.291, 9.919], [2.141, 4.634, 5.932], [0.182, 6.115, 5.994], [5.052, 6.455, 11.073], [10.441, 2.784, 5.839], [6.279, 2.517, 5.976], [1.749, 6.162, 6.324], [7.219, 9.412, 6.854], [8.988, 1.961, 7.925], [7.196, 2.316, 12.624], [9.915, 1.159, 12.687], [2.459, 2.173, 5.274], [8.832, 9.543, 6.955], [8.663, 4.965, 13.08], [3.969, 1.028, 12.143], [9.928, 8.037, 10.736], [1.506, 7.656, 12.419], [9.32, 8.074, 6.559], [2.61, 7.685, 8.644], [4.846, 8.746, 6.315], [6.202, 2.205, 7.574], [6.778, 5.261, 6.776], [7.849, 7.402, 14.813], [9.443, 6.507, 6.93], [0.131, 1.223, 9.979], [0.686, 4.082, 13.868], [1.699, 2.822, 7.766], [9.465, 6.393, 8.562], [7.808, 2.2, 5.524], [0.938, 8.486, 11.165], [4.423, 8.981, 10.804], [3.26, 8.761, 6.092], [10.487, 5.532, 10.95], [5.09, 1.649, 5.259], [9.194, 1.832, 6.3], [3.022, 1.715, 9.896], [4.798, 10.112, 11.931], [9.324, 9.931, 8.453], [7.95, 6.298, 10.923], [3.969, 6.852, 8.958], [2.619, 8.9, 7.569], [6.53, 4.688, 8.276], [1.08, 10.018, 11.687], [4.612, 5.2, 12.069], [3.077, 2.262, 8.402], [6.088, 8.315, 7.221], [6.265, 6.781, 6.731], [9.464, 6.502, 10.212], [1.66, 2.162, 11.962], [3.602, 1.123, 5.744], [3.804, 3.77, 11.634], [8.343, 5.433, 6.431], [1.749, 6.509, 7.932], [6.222, 0.208, 11.472], [9.308, 7.943, 14.204], [5.746, 3.326, 8.653], [9.271, 0.929, 9.145], [4.964, 7.666, 9.977], [5.972, 8.356, 8.854], [3.092, 10.142, 5.241], [4.138, 3.494, 8.502], [4.553, 3.117, 14.762], [0.4, 7.843, 21.735], [0.448, 9.594, 23.69], [9.788, 9.726, 19.514], [1.814, 9.593, 22.215], [6.339, 0.623, 14.855], [7.373, 0.781, 17.979], [7.063, 2.586, 22.234], [0.386, 7.779, 19.647], [5.652, 0.841, 21.745], [8.535, 2.28, 17.101], [5.142, 2.476, 18.245], [9.655, 4.337, 23.326], [1.623, 7.745, 17.857], [8.507, 9.59, 23.755], [0.027, 4.021, 19.335], [9.509, 5.784, 19.695], [8.174, 4.336, 21.947], [6.321, 4.933, 17.791], [7.063, 6.087, 22.233], [3.25, 9.591, 23.749], [8.509, 6.09, 23.755], [1.814, 2.592, 22.212], [6.94, 9.654, 20.069], [5.646, 8.012, 19.613], [3.876, 4.656, 19.45], [8.869, 4.13, 17.84], [7.066, 9.588, 22.229], [1.745, 9.394, 20.076], [3.964, 9.123, 16.041], [5.693, 2.586, 23.706], [5.647, 4.336, 21.747], [1.813, 6.093, 22.215], [2.929, 7.843, 21.931], [3.674, 4.924, 16.63], [8.177, 7.838, 21.942], [9.653, 7.839, 23.325], [5.723, 4.274, 19.655], [6.677, 6.102, 20.037], [5.649, 7.832, 21.746], [8.508, 2.586, 23.759], [9.655, 0.84, 23.324], [5.694, 6.084, 23.706], [3.065, 9.281, 17.865], [0.397, 4.341, 21.734], [5.952, 0.923, 19.448], [9.329, 9.669, 16.526], [9.497, 7.615, 18.127], [0.45, 2.592, 23.691], [5.263, 3.66, 16.654], [6.844, 2.626, 20.153], [4.396, 4.34, 23.327], [5.692, 9.588, 23.696], [2.758, 5.797, 18.347], [1.671, 6.234, 20.084], [2.931, 0.84, 21.929], [9.896, 2.017, 18.636], [4.396, 7.839, 23.327], [4.044, 7.44, 18.636], [6.98, 7.872, 18.162], [0.778, 0.755, 19.493], [2.927, 4.345, 21.931], [0.449, 6.09, 23.692], [8.353, 9.415, 18.19], [0.402, 0.846, 21.733], [4.397, 0.839, 23.326], [9.542, 1.804, 15.493], [1.434, 2.598, 20.105], [8.18, 0.839, 21.939], [8.124, 6.03, 18.172], [3.25, 2.591, 23.742], [3.25, 6.093, 23.747], [9.332, 3.014, 13.7], [7.066, 3.107, 15.718], [9.877, 10.223, 14.531], [0.084, 7.641, 16.187], [0.13, 6.028, 13.071], [6.88, 8.506, 15.439], [1.139, 4.687, 17.906], [4.624, 9.924, 19.026], [2.639, 4.507, 14.709], [5.482, 9.583, 15.048], [1.176, 9.239, 15.008], [1.939, 0.378, 17.929], [1.561, 6.457, 14.98], [8.41, 6.43, 16.032], [8.167, 1.203, 10.28], [6.136, 4.723, 12.394], [4.638, 9.303, 13.339], [6.112, 2.259, 14.202], [3.728, 5.8, 13.28], [2.792, 8.096, 14.16]]}, "structure_after_r2SCAN": {"cell_angstrom": [10.5, 10.5, 29.0], "elements": "O Si Si O O Si Si O O Si O O O O O O Si Si O O O O O Si O O O O O Si O O Si Si Si O O O O O Si O Si O O Si O Si O O O O O O Si Si Si O Si O Si O O O O O Si Si Si O O O O O O O Hf O O Hf Hf O Hf O Hf O O Hf O O O Hf O O Hf O Hf O O Hf O O O O Hf O O O Hf Hf O O O Hf O Hf O Hf O O O Hf O Hf O Hf O O O Hf O O Hf O O Hf O Hf O O O Hf O O Eu O Eu Eu Eu O O O Eu Ga O O O O O O O Ga O Eu", "tags": "01110110100100100000110011110000010110001101001101000110001101001101100012212112121121211212222111121122221221122221211121122112121112212211212211111111111111111111", "positions_angstrom": [[3.617, 1.126, 7.375], [0.59, 0.994, 11.527], [6.954, 1.621, 11.064], [6.119, 2.685, 10.124], [2.63, 7.328, 5.548], [7.592, 5.61, 12.328], [3.29, 2.122, 11.392], [6.095, 4.151, 5.785], [7.232, 6.687, 13.499], [1.507, 3.139, 6.171], [9.418, 0.23, 6.002], [1.923, 8.394, 9.872], [2.141, 4.634, 5.932], [0.182, 6.115, 5.994], [5.131, 6.319, 11.0], [10.441, 2.784, 5.839], [6.279, 2.517, 5.976], [1.749, 6.162, 6.324], [7.219, 9.412, 6.854], [8.988, 1.961, 7.925], [7.254, 2.2, 12.561], [9.947, 1.185, 12.64], [2.459, 2.173, 5.274], [8.832, 9.543, 6.955], [8.861, 4.846, 12.944], [4.062, 0.882, 12.126], [10.041, 7.902, 10.812], [1.772, 7.543, 12.308], [9.32, 8.074, 6.559], [2.61, 7.685, 8.644], [4.846, 8.746, 6.315], [6.202, 2.205, 7.574], [6.778, 5.261, 6.776], [8.176, 7.182, 14.755], [9.443, 6.507, 6.93], [0.229, 1.146, 9.95], [0.818, 3.887, 13.913], [1.699, 2.822, 7.766], [9.465, 6.393, 8.562], [7.808, 2.2, 5.524], [1.038, 8.424, 11.189], [4.464, 8.851, 10.858], [3.26, 8.761, 6.092], [10.627, 5.395, 10.782], [5.09, 1.649, 5.259], [9.194, 1.832, 6.3], [3.091, 1.635, 9.866], [4.958, 10.017, 11.89], [9.324, 9.931, 8.453], [8.055, 6.22, 10.877], [3.969, 6.852, 8.958], [2.619, 8.9, 7.569], [6.53, 4.688, 8.276], [1.011, 9.934, 11.803], [4.771, 5.037, 12.001], [3.077, 2.262, 8.402], [6.088, 8.315, 7.221], [6.265, 6.781, 6.731], [9.564, 6.417, 10.187], [1.774, 2.034, 11.957], [3.602, 1.123, 5.744], [3.935, 3.616, 11.605], [8.343, 5.433, 6.431], [1.749, 6.509, 7.932], [6.294, 0.148, 11.268], [9.601, 7.702, 14.066], [5.746, 3.326, 8.653], [9.34, 0.927, 9.128], [5.009, 7.587, 9.969], [5.972, 8.356, 8.854], [3.092, 10.142, 5.241], [4.138, 3.494, 8.502], [4.85, 2.823, 14.773], [0.975, 7.564, 21.538], [1.024, 9.316, 23.493], [10.343, 9.456, 19.348], [2.39, 9.314, 22.018], [6.802, 0.375, 14.816], [7.877, 0.513, 17.881], [7.638, 2.307, 22.037], [0.886, 7.479, 19.48], [6.227, 0.562, 21.548], [8.993, 2.066, 17.12], [5.662, 2.243, 18.118], [10.23, 4.058, 23.129], [2.102, 7.475, 17.742], [9.082, 9.312, 23.558], [0.616, 3.797, 19.185], [10.109, 5.568, 19.555], [8.75, 4.057, 21.75], [6.872, 4.66, 17.648], [7.638, 5.808, 22.036], [3.825, 9.312, 23.553], [9.084, 5.811, 23.558], [2.389, 2.313, 22.016], [7.471, 9.389, 19.907], [6.158, 7.773, 19.452], [4.443, 4.437, 19.265], [9.423, 3.921, 17.752], [7.642, 9.309, 22.032], [2.313, 9.132, 19.882], [4.361, 8.884, 15.999], [6.268, 2.307, 23.509], [6.223, 4.057, 21.55], [2.388, 5.814, 22.018], [3.504, 7.564, 21.734], [4.212, 4.802, 16.503], [8.753, 7.559, 21.745], [10.228, 7.56, 23.128], [6.267, 4.0, 19.492], [7.254, 5.82, 19.868], [6.224, 7.553, 21.55], [9.083, 2.307, 23.562], [10.23, 0.561, 23.127], [6.269, 5.806, 23.509], [3.518, 9.036, 17.834], [0.973, 4.063, 21.537], [6.458, 0.665, 19.306], [9.742, 9.411, 16.401], [9.948, 7.373, 18.034], [1.026, 2.313, 23.494], [5.707, 3.465, 16.543], [7.404, 2.351, 19.97], [4.972, 4.061, 23.131], [6.268, 9.31, 23.5], [3.296, 5.578, 18.197], [2.195, 5.92, 19.914], [3.507, 0.562, 21.732], [10.392, 1.787, 18.569], [4.972, 7.56, 23.131], [4.539, 7.202, 18.528], [7.468, 7.609, 18.029], [1.289, 0.505, 19.335], [3.503, 4.066, 21.734], [1.024, 5.811, 23.495], [8.839, 9.151, 18.086], [0.978, 0.567, 21.536], [4.973, 0.56, 23.129], [9.979, 1.565, 15.566], [2.002, 2.332, 19.922], [8.755, 0.56, 21.742], [8.62, 5.78, 18.074], [3.826, 2.313, 23.545], [3.826, 5.814, 23.55], [9.346, 2.917, 13.877], [7.49, 2.896, 15.575], [10.226, 10.042, 14.36], [0.485, 7.423, 16.046], [0.415, 5.814, 12.934], [7.265, 8.297, 15.442], [1.717, 4.394, 17.705], [5.148, 9.663, 18.9], [2.843, 4.19, 14.771], [5.87, 9.364, 15.016], [1.552, 9.02, 14.838], [2.435, 0.158, 17.774], [1.924, 6.205, 14.887], [8.788, 6.181, 15.928], [8.276, 1.24, 10.268], [6.306, 4.612, 12.298], [5.006, 9.228, 13.302], [6.351, 1.962, 14.168], [3.921, 5.578, 13.254], [3.21, 7.837, 14.036]]}, "run_times": ["melt and quench of 2 cells with the learned potential PET-MAD, 64 runs (164 atoms): 2,820 to 4,438 s each on 4 vCPUs (AMD EPYC, Intel Xeon).", "r²SCAN relaxation in VASP, 128 runs (164 atoms): 998 to 4,667 s each on 16 vCPUs (AMD EPYC, Intel Xeon).", "HSE06 single point in VASP, 4 runs (164 atoms): 1,735 to 1,908 s each on 16 vCPUs (AMD EPYC, Intel Xeon)."]}